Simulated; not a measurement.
{"formula": "NiAg3Au12", "space_group": "P4/mmm", "property": "relaxed structure and formation energy", "method": {"name": "r²SCAN", "program": "dft", "known_error": "On magnetic metals in our tests, it missed measured formation enthalpies by 0.08 eV per atom and volumes by 2% on average. Its competing phases and elements may have used any of our builds. Put on one zero, their energies agreed within 0.13 meV per atom in nine of ten, but about one magnetic run in fifty ended in another state."}, "notes": ["A learned potential took the relaxation's first steps, and DFT finished it. No distortion of lower symmetry was looked for, except any that an order of spins or orbitals brings, so the crystal may be unstable against one.", "The values with spin–orbit coupling rest on a further run, with no atom moved and the spins started along c. All the others leave it out.", "The hull is built from a list of measured and predicted phases of these elements, in the same method. Most of those were relaxed by a learned potential and then loosely by DFT, which in a few left the potential's cell as it was.", "In our tests the cohesive energies of 22 transition metals missed by 0.4 eV per atom on average, and a compound carries its elements' errors in proportion.", "The states at the Fermi level are averaged over about 0.1 eV.", "A label such as Ag1 counts that element's sites, in the structure's order.", "The formation energy is relative to ferromagnetic fcc Ni, fcc Ag and fcc Au.", "Our list of phases has no other structure of this formula, so none was compared."], "caution": "Some of these results are doubtful; see the notes after them.", "values": {"formation_energy_eV_per_atom": -0.016, "energy_above_hull_meV_per_atom": 29, "cohesive_energy_eV_per_atom": 3.41, "band_gap_eV": 0.0, "states_at_fermi_level_per_eV_per_atom": 0.32, "unenhanced_sommerfeld_coefficient_mJ_per_K2_per_mol_of_atoms": 0.75, "density_g_per_cm3": 16.73, "volume_Å3_per_atom": 17.04, "magnetic_order": "antiferromagnetic", "kind_of_order_is_decided_in_this_method": false, "net_moment_μB_per_formula_unit": 0.0, "formation_energy_with_spin_orbit_eV_per_atom": -0.02, "band_gap_with_spin_orbit_eV": 0.0, "states_at_fermi_level_with_spin_orbit_per_eV_per_atom": 0.33, "dimensions_of_bonding": 3, "is_polar": false, "nearest_neighbours_Å": {"Au–Au": 2.8, "Ni–Au": 2.8, "Ag–Au": 2.89}, "neighbours": {"Ni": "12 Au (8 at 2.80 and 4 at 2.89 Å) [cuboctahedron]", "Ag1 and Ag2": "12 Au at 2.89 to 2.92 Å [cuboctahedron]", "Au1": "8 Au at 2.80 Å and 4 Ni at 2.89 Å [cuboctahedron]", "Au2, Au3 and Au5": "4 Ag at 2.89 to 2.92 Å and 8 Au at 2.89 to 2.92 Å [cuboctahedron]", "Au4": "2 Ni at 2.80 Å, 8 Au (2 at 2.80, 4 at 2.89 and 2 at 2.92 Å) and 2 Ag at 2.92 Å [cuboctahedron]"}, "shortest_distances_of_other_pairs_Å": {"Ni–Ag": 3.99}, "lowest_mixture_of_other_formulas": [{"formula": "AgAu3", "space_group": "Pm-3m", "share_of_atoms": 0.6, "formation_energy_eV_per_atom": -0.06, "structure_is_from": "the Materials Project"}, {"formula": "AgAu8", "space_group": "I4/mmm", "share_of_atoms": 0.338, "formation_energy_eV_per_atom": -0.028, "structure_is_from": "Alexandria"}, {"formula": "Ni", "share_of_atoms": 0.062}], "energy_above_that_mixture_meV_per_atom": 29}, "structure": {"cell": {"a": 4.091, "c": 16.29}, "sites": [["Ni", "1a", 0, 0, 0], ["Ag", "1b", 0, 0, 0.5], ["Ag", "2g", 0, 0, 0.2447], ["Au", "1c", 0.5, 0.5, 0], ["Au", "1d", 0.5, 0.5, 0.5], ["Au", "2h", 0.5, 0.5, 0.2447], ["Au", "4i", 0, 0.5, 0.1171], ["Au", "4i", 0, 0.5, 0.3723]], "relaxed_in": "r²SCAN", "before_relaxation": {"source": "a calculated one from the Alexandria database", "space_group": "P4/mmm", "cell": {"a": 4.103, "c": 16.78}, "sites": [["Ni", "1a", 0, 0, 0], ["Ag", "1b", 0, 0, 0.5], ["Ag", "2g", 0, 0, 0.2446], ["Au", "1c", 0.5, 0.5, 0], ["Au", "1d", 0.5, 0.5, 0.5], ["Au", "2h", 0.5, 0.5, 0.2444], ["Au", "4i", 0, 0.5, 0.1171], ["Au", "4i", 0, 0.5, 0.3722]]}}, "notes_on_the_results": {"notes": ["The magnetic order is undecided, since the lowest states are too close to rank with confidence. Only some starts reach its moments, and DFT often gives such a metal moments that the real one lacks, so this one's may not be real."]}, "run_times": {"relaxation_and_ground_state": ["The learned potential PET-OMat, first guess at the structure, which DFT may not use (16 atoms): 7 s on 4 vCPUs (AMD EPYC).", "r²SCAN single point, 5 runs (16 atoms): from 15 s (32 k-points, spin-polarised) to 40 s (144 k-points, spin-polarised, light settings) on 4 vCPUs (Intel Xeon), summing to 2.1 min.", "r²SCAN single point, 7 runs: from 26 s (32 atoms, 72 k-points, spin-polarised, light settings) to 94 s (32 atoms, 384 k-points, spin-polarised) on 16 vCPUs (Intel Xeon), summing to 5.4 min.", "r²SCAN relaxation, 6 runs: from 29 s (16 atoms, 243 k-points, spin-polarised, 6 steps) to 3.0 min (32 atoms, 384 k-points, spin-polarised, 4 steps) on 16 vCPUs (Intel Xeon), summing to 6.2 min.", "r²SCAN single point (16 atoms, 144 k-points, spin-polarised, light settings): 84 s on 4 vCPUs (Intel Xeon).", "r²SCAN single point with band energies (32 atoms, 384 k-points, bands at 63 k-points, spin-polarised): 2.5 min on 16 vCPUs (Intel Xeon).", "r²SCAN single point with density of states (32 atoms, 36 k-points, 288-point k-mesh for the density of states, spin-polarised): 59 s on 16 vCPUs (Intel Xeon).", "r²SCAN+SOC single point with density of states (32 atoms, 36 k-points, 288-point k-mesh for the density of states): 3.9 min on 16 vCPUs (Intel Xeon).", "Together these used 5.3 vCPU-hours."]}}